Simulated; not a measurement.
{"formula": "MnNi3Zn4", "space_group": "Immm", "property": "relaxed structure and formation energy", "method": {"name": "r²SCAN", "program": "dft", "known_error": "On magnetic metals in our tests, it missed measured formation enthalpies by 0.08 eV per atom and volumes by 2% on average. Its competing phases and elements may have used any of our builds. Put on one zero, their energies agreed within 0.13 meV per atom in nine of ten, but about one magnetic run in fifty ended in another state."}, "notes": ["A learned potential took the relaxation's first steps, and DFT finished it. No distortion of lower symmetry was looked for, except any that an order of spins or orbitals brings, so the crystal may be unstable against one.", "The hull is built from a list of measured and predicted phases of these elements, in the same method. Most of those were relaxed by a learned potential and then loosely by DFT, which in a few left the potential's cell as it was.", "In our tests the cohesive energies of 22 transition metals missed by 0.4 eV per atom on average, and a compound carries its elements' errors in proportion.", "The states at the Fermi level are averaged over about 0.1 eV.", "A label such as Ni1 counts that element's sites, in the structure's order.", "The formation energy is relative to antiferromagnetic δ-Mn (lower in r²SCAN than its usual form), ferromagnetic fcc Ni and hcp Zn.", "Our list of phases has no other structure of this formula, so none was compared.", "r²SCAN can give a metal moments that are too large, or that the real one lacks, and can choose the wrong order."], "structure": {"cell": {"a": 3.361, "b": 3.774, "c": 15.436}, "sites": [["Mn", "2a", 0, 0, 0], ["Ni", "2c", 0.5, 0.5, 0], ["Ni", "4j", 0.5, 0, 0.1248], ["Zn", "4i", 0, 0, 0.2494], ["Zn", "4j", 0.5, 0, 0.3796]], "relaxed_in": "r²SCAN", "before_relaxation": {"source": "a calculated one from the Alexandria database", "space_group": "Immm", "cell": {"a": 3.442, "b": 3.791, "c": 15.555}, "sites": [["Mn", "2a", 0, 0, 0], ["Ni", "2c", 0.5, 0.5, 0], ["Ni", "4j", 0.5, 0, 0.1232], ["Zn", "4i", 0, 0, 0.2488], ["Zn", "4j", 0.5, 0, 0.3806]]}}, "values": {"formation_energy_eV_per_atom": -0.203, "energy_above_hull_meV_per_atom": 39, "cohesive_energy_eV_per_atom": 3.09, "band_gap_eV": 0.0, "states_at_fermi_level_per_eV_per_atom": 0.3, "unenhanced_sommerfeld_coefficient_mJ_per_K2_per_mol_of_atoms": 0.72, "density_g_per_cm3": 8.35, "volume_Å3_per_atom": 12.24, "magnetic_order": "ferromagnetic", "kind_of_order_is_decided_in_this_method": true, "net_moment_μB_per_formula_unit": 4.59, "dimensions_of_bonding": 3, "is_polar": false, "nearest_neighbours_Å": {"Ni–Zn": 2.51, "Mn–Ni": 2.53, "Zn–Zn": 2.53}, "neighbours": {"Mn": "8 Ni (4 at 2.53 and 4 at 2.56 Å) and 4 Zn at 2.65 Å [cuboctahedron]", "Ni1": "4 Zn at 2.51 Å, 4 Mn at 2.53 Å and 4 Ni at 2.70 Å [cuboctahedron]", "Ni2": "8 Zn (4 at 2.53, 2 at 2.55 and 2 at 2.71 Å), 2 Mn at 2.56 Å and 2 Ni at 2.70 Å [cuboctahedron]", "Zn1": "8 Zn (4 at 2.53, 2 at 2.62 and 2 at 2.74 Å) and 4 Ni (2 at 2.55 and 2 at 2.71 Å) [cuboctahedron]", "Zn2": "6 Ni (2 at 2.51 and 4 at 2.53 Å), 4 Zn (2 at 2.62 and 2 at 2.74 Å) and 2 Mn at 2.65 Å [cuboctahedron]"}, "shortest_distances_of_other_pairs_Å": {"Mn–Mn": 3.36}, "lowest_mixture_of_other_formulas": [{"formula": "MnNi2Zn", "space_group": "Fm-3m", "share_of_atoms": 0.5, "formation_energy_eV_per_atom": -0.28, "structure_is_from": "the Materials Project"}, {"formula": "Ni16Zn53", "space_group": "Cmce", "share_of_atoms": 0.466, "formation_energy_eV_per_atom": -0.201, "structure_is_from": "the Materials Project"}, {"formula": "NiZn", "space_group": "P4/mmm", "share_of_atoms": 0.034, "formation_energy_eV_per_atom": -0.254, "structure_is_from": "the Materials Project"}], "energy_above_that_mixture_meV_per_atom": 39}, "run_times": {"relaxation_and_ground_state": ["The learned potential PET-OMat, first guess at the structure, which DFT may not use (8 atoms): 12 s on 4 vCPUs (AMD EPYC).", "r²SCAN single point, 8 runs (8 atoms, spin-polarised): from 11 s (100 k-points) to 21 s (576 k-points, light settings) on 4 vCPUs (AMD EPYC), summing to 2.3 min.", "r²SCAN single point, 10 runs (spin-polarised): from 8 s (16 atoms, 196 k-points, light settings) to 53 s (32 atoms, 100 k-points, light settings) on 16 vCPUs (AMD EPYC), summing to 4.0 min.", "r²SCAN relaxation, 3 runs (spin-polarised): from 14 s (8 atoms, 384 k-points, 6 steps) to 40 s (16 atoms, 512 k-points, 5 steps) on 16 vCPUs (AMD EPYC), summing to 75 s.", "r²SCAN single point with band energies (8 atoms, 1,024 k-points, bands at 370 k-points, spin-polarised): 27 s on 16 vCPUs (AMD EPYC).", "Together these used 1.7 vCPU-hours."]}}